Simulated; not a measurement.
{"formula": "HoMoO4Br", "space_group": "P-1", "property": "electronic permittivity and Born charges", "method": {"name": "HSE06 perturbation theory, with the ions held, on the structure from r²SCAN", "program": "our DFT code", "known_error": "In our tests of HSE06 on 19 crystals without moments, the electronic permittivity was typically 2% from the measured one, and at worst 35% too low, but no tested crystal had 4f in the core."}, "notes": ["The indices and the reflectance, at normal incidence, hold well below the gap and above the vibrations, and the polarisability is by Clausius and Mossotti's relation. A single permittivity is a mean over directions, and the single index and the reflectance follow from the mean electronic permittivity. The principal indices are listed lowest first, and the birefringence is their spread.", "Tensors have x along a and y in the plane of a and b, and a Born tensor is that of the atom at its site's listed position, with a row for each direction of the field. An element's sites are numbered in the structure's order.", "The structure's stability wasn't tested in HSE06.", "The remaining notes are on the crystal's structure and ground state.", "Ho is calculated as trivalent, with its 4f electrons held in the core, so their moment and levels are left out. Its PAW file is pslibrary's, regenerated with an added f projector that was set by agreement with VASP.", "The gap in r²SCAN is usually too narrow, but the 4f levels that are left out, above all Pr's and Tb's, can really lie inside a wide gap, and make the real one narrower still."], "caution": "The crystal's structure or ground state is in some doubt; see the notes after the results.", "structure": {"cell": {"a": 6.91, "b": 7.196, "c": 10.786, "alpha": 102.96, "beta": 107.88, "gamma": 94.94}, "sites": [["Ho", "2i", 0.1207, 0.337, 0.2339], ["Ho", "2i", 0.1641, 0.1033, 0.7317], ["Mo", "2i", 0.2258, 0.8166, 0.1335], ["Mo", "2i", 0.2714, 0.5864, 0.6264], ["O", "2i", 0.0913, 0.0103, 0.183], ["O", "2i", 0.1439, 0.6321, 0.1988], ["O", "2i", 0.1562, 0.7801, 0.7024], ["O", "2i", 0.1566, 0.7356, 0.9581], ["O", "2i", 0.1669, 0.5045, 0.449], ["O", "2i", 0.2276, 0.3966, 0.6972], ["O", "2i", 0.4632, 0.3458, 0.3318], ["O", "2i", 0.5068, 0.112, 0.7956], ["Br", "2i", 0.2371, -0.0046, 0.4784], ["Br", "2i", 0.3141, 0.2817, 0.0178]], "relaxed_in": "r²SCAN", "starting_structure": "a calculated one from the Materials Project"}, "values": {"electronic_permittivity": 3.61, "refractive_index": 1.9, "principal_refractive_indices": [1.851, 1.908, 1.941], "birefringence": 0.09, "reflectance_below_the_gap": 0.096, "electronic_polarisability_Å3_per_formula_unit": 13.6, "electronic_permittivity_tensor": [[3.65, 0.02, 0.03], [0.02, 3.43, 0.04], [0.03, 0.04, 3.76]], "born_charges_e": [{"site": "Ho1", "mean": 4.84, "tensor": [[4.51, 0.06, -0.07], [0.11, 4.6, 0.18], [0.01, 0.01, 5.4]]}, {"site": "Ho2", "mean": 4.4, "tensor": [[4.59, 0.05, 0.02], [0.25, 4.25, 0.19], [0.15, 0.04, 4.35]]}, {"site": "Mo1", "mean": 4.65, "tensor": [[4.91, 0.07, 0.5], [-0.03, 4.4, 0], [0.02, 0.22, 4.65]]}, {"site": "Mo2", "mean": 4.78, "tensor": [[4.78, 0.05, 0.08], [0.01, 4.79, -0.06], [0.65, 0.08, 4.78]]}, {"site": "O1", "mean": -2.27, "tensor": [[-2.41, 0.73, 0.65], [0.94, -2.95, -0.57], [0.68, -0.46, -1.44]]}, {"site": "O2", "mean": -1.96, "tensor": [[-1.19, -0.48, 0.35], [-0.66, -3.48, 0.79], [0.35, 0.64, -1.22]]}, {"site": "O3", "mean": -2.36, "tensor": [[-2.52, 0.84, 0.81], [1.09, -3.04, -0.72], [0.8, -0.63, -1.52]]}, {"site": "O4", "mean": -1.87, "tensor": [[-1.03, -0.01, -0.51], [0, -0.81, -0.13], [-0.41, -0.11, -3.79]]}, {"site": "O5", "mean": -1.99, "tensor": [[-1.1, 0.02, 0.09], [-0.06, -0.86, -0.27], [-0.12, -0.44, -4.02]]}, {"site": "O6", "mean": -1.95, "tensor": [[-0.95, -0.58, 0.2], [-0.78, -3.72, 1.01], [0.17, 0.93, -1.19]]}, {"site": "O7", "mean": -1.9, "tensor": [[-3.62, -0.37, -1.01], [-0.51, -0.83, -0.12], [-1.19, -0.11, -1.27]]}, {"site": "O8", "mean": -2.02, "tensor": [[-3.93, -0.34, -1.25], [-0.34, -0.81, -0.2], [-1.29, -0.18, -1.34]]}, {"site": "Br1", "mean": -1.16, "tensor": [[-1.08, -0.02, -0.09], [0.02, -0.8, -0.03], [-0.02, 0.06, -1.61]]}, {"site": "Br2", "mean": -1.16, "tensor": [[-0.96, -0.01, 0.23], [-0.02, -0.73, -0.08], [0.21, -0.07, -1.79]]}]}, "ground_state": {"method": "r²SCAN", "program": "our DFT code", "energy_above_hull_meV_per_atom": 0, "magnetic_order_without_4f_moments": "none"}, "notes_on_the_results": {"notes": ["The remaining notes are on the crystal's structure and ground state.", "Learned potentials relaxed some other structures of this formula and put them higher, and DFT didn't calculate them, so one may still be lower."]}, "run_times": {"this_property": ["Our DFT code, HSE06 single point (28 atoms, 12 k-points): 4.0 min on 16 vCPUs (Intel Xeon).", "Our DFT code, HSE06 DFPT permittivity and Born charges with their ground state (28 atoms, 12 k-points): 8.6 min on 32 vCPUs (Intel Xeon).", "Together these used 5.7 vCPU-hours."]}}